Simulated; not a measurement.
{"formula": "C22H14Br2O2", "space_group": "P-1", "property": "Bader charges", "method": {"name": "r²SCAN+rVV10, with Bader's analysis of the density", "program": "our DFT code", "known_error": "In our tests on over 100 crystals, our DFT code's and VASP's mean charges of an element differed by 0.01 e in the median, and by about 0.3 e at most, in perchlorates, where our DFT code's match a calculation with all the electrons."}, "notes": ["Sites are numbered by element in the order of the structure's list, and are given only where an element's atoms differ by 0.05 e or more.", "A Bader charge is not an oxidation state: in a salt it's usually smaller, and in an alloy it also counts how the atoms share the space.", "Our own script averages the atoms' charges, and gives any maximum of the density on a bond between two like atoms of a non-metal or metalloid to those atoms."], "caution": "The crystal's structure or ground state is in some doubt; see the notes after the results.", "values": {"mean_charges_e": {"C": 0.08, "H": 0.06, "O": -1.16, "Br": -0.1}, "charges_of_unlike_sites_e": {"C1": 0.01, "C2": 0.02, "C3": -0.12, "C4": 0.5, "C5": -0.03, "C6": -0.04, "C7": -0.02, "C8": 0.01, "C9": -0.03, "C10": 0.04, "C11": 0.03, "C12": -0.03, "C13": -0.02, "C14": 0.49, "C15": -0.02, "C16": -0.01, "C17": 0.0, "C18": 0.02, "C19": -0.13, "C20": 1.02, "C21": -0.03, "C22": 0.01, "H1": 0.05, "H2": 0.06, "H3": 0.07, "H4": 0.1, "H5": 0.05, "H6": 0.08, "H7": 0.04, "H8": 0.09, "H9": 0.04, "H10": 0.05, "H11": 0.08, "H12": 0.07, "H13": 0.03, "H14": 0.04}, "mean_basin_volumes_Å3": {"C": 9.7, "H": 6.5, "O": 16.3, "Br": 34.4}}, "structure": {"cell": {"a": 8.155, "b": 8.597, "c": 12.851, "alpha": 104.93, "beta": 91.69, "gamma": 107.44}, "sites": [["C", "2i", 0.0242, 0.2386, 0.4334], ["C", "2i", 0.0434, 0.3257, 0.5464], ["C", "2i", 0.076, 0.7517, 0.3899], ["C", "2i", 0.1174, 0.9126, 0.6099], ["C", "2i", 0.1455, 0.3062, 0.3676], ["C", "2i", 0.1789, 0.4808, 0.5866], ["C", "2i", 0.1772, 0.875, 0.017], ["C", "2i", 0.201, 0.9053, 0.4321], ["C", "2i", 0.2128, 0.7665, 0.9263], ["C", "2i", 0.2252, 0.9878, 0.544], ["C", "2i", 0.2496, 0.1983, 0.8782], ["C", "2i", 0.28, 0.4539, 0.4107], ["C", "2i", 0.2954, 0.5433, 0.5206], ["C", "2i", 0.2924, 0.1067, 0.7726], ["C", "2i", 0.2922, 0.9391, 0.1108], ["C", "2i", 0.362, 0.7208, 0.9292], ["C", "2i", 0.355, 0.2358, 0.7064], ["C", "2i", 0.3704, 0.1501, 0.5896], ["C", "2i", 0.3583, 0.2521, 0.969], ["C", "2i", 0.4348, 0.0282, 0.785], ["C", "2i", 0.4422, 0.894, 0.1152], ["C", "2i", 0.4789, 0.7836, 0.0233], ["H", "2i", 0.06, 0.9091, 0.014], ["H", "2i", 0.1309, 0.2393, 0.2823], ["H", "2i", 0.1243, 0.7185, 0.8523], ["H", "2i", 0.1293, 0.227, 0.8749], ["H", "2i", 0.1904, 0.5515, 0.671], ["H", "2i", 0.2857, 0.9651, 0.3802], ["H", "2i", 0.26, 0.3028, 0.7096], ["H", "2i", 0.2686, 0.0252, 0.1823], ["H", "2i", 0.3735, 0.5024, 0.3592], ["H", "2i", 0.3694, 0.237, 0.5406], ["H", "2i", 0.3974, 0.6628, 0.5542], ["H", "2i", 0.3902, 0.6388, 0.8575], ["H", "2i", 0.4778, 0.3288, 0.7476], ["H", "2i", 0.4944, 0.1255, 0.5828], ["O", "2i", 0.1347, 0.9772, 0.72], ["O", "2i", 0.4474, 0.91, 0.713], ["Br", "2i", 0.0692, 0.6402, 0.2402], ["Br", "2i", 0.2909, 0.3772, 0.0963]], "relaxed_in": "r²SCAN+rVV10", "starting_structure": "a measured one from the Crystallography Open Database"}, "ground_state": {"method": "r²SCAN+rVV10", "program": "our DFT code", "energy_above_hull_meV_per_atom": 224, "magnetic_order": "none"}, "notes_on_the_results": {"notes": ["The remaining notes are on the crystal's structure and ground state.", "Its volume ends 6% smaller than in the measured structure from which it began. The calculation leaves out thermal and zero-point expansion.", "In our tests on crystals of molecules, so narrow a gap in r²SCAN+rVV10 was typically 25 to 40% narrower than HSE06's, which may itself be too narrow."]}, "run_times": {"this_property": ["Our DFT code, r²SCAN+rVV10 single point with Bader charges (80 atoms, 60 k-points): 78 s on 16 vCPUs (Intel Xeon)."]}}